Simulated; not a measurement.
{"formula": "Y2Hf2O5Se2", "space_group": "I4/mmm", "property": "point defect", "of": {"defect": "Hf vacancy"}, "method": {"name": "r²SCAN supercell at one k-point, searched from several starting structures in PBEsol, corrected for its size, and set against HSE06's band edges", "program": "VASP 6.6.1, with our DFT code for the band edges and the permittivity, and pydefect 0.10.1 for the correction", "known_error": "This sort of defect wasn't checked systematically, but donors' levels deeper than 0.1 eV were 0.4 eV from measured ones on average, and anion vacancies' 0.6 eV, and localised holes were up to 0.8 eV too deep; formation energies were 0.5 eV off for Schottky and Frenkel pairs, nearly all in halides, and a like calculation of neutral oxygen vacancies was 0.8 eV off."}, "notes": ["Charges from +2 to −4 were calculated, in a supercell of 99 atoms whose images lie 11.8 Å apart. There, at one mean-value k-point, away from Γ, VASP relaxed 33 defect structures with PBEsol, and then, with r²SCAN, the best at each charge that the defect held. A relaxation stops, often at its first step in the second functional, once it is predicted to gain under 4 meV more in the first or 8 meV in the second, and that gain is counted. One that runs out of steps may have up to 50 meV left. The size correction (after Kumagai and Oba) uses a static permittivity of 13.2 to 16.7 by axis.", "The remaining notes are on the crystal's structure and ground state.", "The gap in r²SCAN is typically 20 to 30% too narrow, by our tests.", "With spin–orbit coupling a gap in r²SCAN is usually too narrow, so it needn't be nearer the real one than the gap without."], "caution": "Some of these results are doubtful; see the notes after them.", "structure": {"cell": {"a": 3.944, "c": 24.362}, "sites": [["Y", "4e", 0, 0, 0.3343], ["Hf", "4e", 0, 0, 0.0796], ["O", "2a", 0, 0, 0], ["O", "8g", 0, 0.5, 0.1031], ["Se", "4e", 0, 0, 0.2065]], "relaxed_in": "r²SCAN", "starting_structure": "a calculated one, made by putting other elements into a structure from the Materials Project or the Crystallography Open Database and relaxing it with the learned potential PET-OMat"}, "values": {"host_band_gap_eV": 3.1, "stable_charges": [-2, -3, -4], "further_charges_may_be_stable": true, "transition_levels": [{"charges": "-2/-3", "above_valence_band_eV": null, "below_conduction_band_eV": null}, {"charges": "-3/-4", "above_valence_band_eV": 0.88, "below_conduction_band_eV": 2.22, "kind": "hole localised at the defect"}], "formation_energy_with_fermi_level_at_valence_band_top_eV": {"-2": null, "-3": 8.48, "-4": 9.36}, "formation_energy_with_fermi_level_in_mid_gap_eV": 3.16, "growth_for_these_energies": {"favours_the_defect": "most", "chemical_potentials_from_elements_at_0_K_eV": {"Hf": -5.29}, "in_equilibrium_with": ["the phases into which the crystal would decompose, in its place", "elemental Se", "solid HfO₂ from the Materials Project", "solid Y₂Se₃ from the Materials Project", "solid Y₂O₂Se from the Materials Project"]}, "opposite_growth": {"chemical_potentials_from_elements_at_0_K_eV": {"Hf": -0.28}, "in_equilibrium_with": ["the phases into which the crystal would decompose, in its place", "solid HfO₂ from the Materials Project", "solid Y₂Se₃ from the Materials Project", "solid Y₂O₂Se from the Materials Project", "solid Y₃Se₄ (structure by analogy)"], "adds_to_formation_energy_eV": 5.01}, "unpaired_electrons": {"-3": 1, "-4": 0}}, "ground_state": {"method": "r²SCAN", "program": "our DFT code", "energy_above_hull_meV_per_atom": 35, "magnetic_order": "none"}, "notes_on_the_results": {"notes": ["Aligned by the mean electrostatic potential, HSE06's valence-band top lies 0.28 eV below r²SCAN's, and its conduction-band bottom 0.23 eV above r²SCAN's, whose gap is 2.60 eV with the supercell's settings. These values leave out spin–orbit coupling, which narrows the ground state's gap by 0.14 eV. Unless it is said below, a deep level stays put while those edges move, so its depth changes by that edge's shift.", "The level (−2/−3) isn't given: a further hole may well be held like the one before it, but this method can't show how deeply. At the level (−3/−4) the hole is localised on a single Se (one with 1 Hf and 5 Y neighbours). Its energy is taken from the orbital that it empties, in the distorted cell with that orbital filled, since r²SCAN would spread it out, and moves with the valence-band top from r²SCAN to HSE06. In our tests holes that spread this far over their neighbours came out 0.2 to 0.3 eV too deep in a cell of the usual size. It isn't known whether the defect can turn positive.", "At a charge of −4, its 5 nearest O (at first 1.94 to 2.05 Å away) move about 0.15 Å outwards. At a charge of −3 the defect has the localised hole. 41% of its orbital is on one Se, with 14% on another Se and 9% on one O nearby. The first Se's 5 bonds to Y, of 2.95 to 3.08 Å, change by between −0.01 and +0.20 Å, and its bond to Hf, of 3.16 Å, lengthens by 0.08 Å. Farther out, one O at 3.08 Å moves most, by 0.27 Å.", "These energies put the crystal 35 meV per atom above its competing phases of other formulas, so it is taken as level with them, which narrows the chemical potentials' range or fixes them.", "The following capture's numbers are only for information, and aren't settled, since the carrier is loosely trapped, and in GaN such a one's emission came out 0.8 eV too low. At a charge of −3 the defect can capture an electron from the conduction-band bottom, which frees 2.22 eV. The atoms then move, by 3.3 amu^½ Å in mass-weighted distance, and give 0.68 eV to phonons, so the emission peaks at 1.54 eV. Of that relaxation, 0.24 eV is the correction for the cell's size, mostly for the ions' polarisation beyond it. The motion and its forces are only those within the cell. By the forces that set off that motion, the phonons' mean energy is 34 meV, and so the Huang–Rhys factor is 20. That makes the band 0.36 eV wide at half its height in the cold, and 0.47 eV at 300 K. The two states' parabolas cross 0.87 eV up, which is the classical barrier to capture without light. Any error in HSE06's gap passes into these energies.", "At a charge of −2 at least one starting structure didn't settle, or rearranged the whole cell, and is left out. At a charge of −2 or above, the vacancy's holes can bond the anions around it in many ways. So further starting structures brought those anions together, or moved one towards the empty site. The most promising new structures, if any, were also relaxed in r²SCAN, and count where it finds them clearly lower. A still lower one isn't ruled out.", "These further numbers aren't settled. States at a charge of +2, 0 and −2 aren't counted, since this method can't put a further, loosely held hole on the same footing as the trapped first one. If they are counted, then by r²SCAN's own states, at +2, +1, 0, −2 and −4, without the trapped one, (+2/0) lies 0.25 eV above the valence-band top, (0/−2) lies 0.42 eV above the valence-band top and (−2/−4) lies 0.69 eV above the valence-band top.", "Whether a charge more positive than −2 is stable isn't known, since that turns on an energy that this method can't give.", "These numbers aren't settled, and are only for information. With the Fermi level at the valence-band top, the formation energy came out at 8.02 eV or less at a charge of 0, 8.06 eV or less at −1 and 8.23 eV or less at −2. A bound isn't a run's energy, but that of the next charge with a weakly bound carrier added.", "O₂ is taken as no richer than at 1000 K and 1 bar, and all else is at 0 K. With the Fermi level less than 0.76 eV below the conduction-band bottom its energy is below zero, so it would form until it had pushed the Fermi level back.", "The size correction reaches 2.2 eV, so the energy at a charge of −4 is less sure. HSE06 often makes so wide a gap too narrow, by a few tenths of an eV or, in the widest, by over 2 eV, so levels may lie further from one edge or both than is given, and one just inside the true gap may be missed. The edges' error also passes into the formation energies of charged states, and of those with a shallow or localised carrier."]}, "run_times": {"this_property": ["Our DFT code, HSE06 single point (11 atoms, 49 k-points): 27 s on 16 vCPUs (AMD EPYC).", "Our DFT code, r²SCAN single point with band energies (11 atoms, 144 k-points, bands at 4 k-points): 10 s on 4 vCPUs (AMD EPYC).", "Our DFT code, r²SCAN DFPT Γ-point phonons, permittivity and Born charges with their ground state (11 atoms, 100 k-points, further k-points of its own for the field's response): 35 s on 16 vCPUs (AMD EPYC).", "pydefect, finite-size charge corrections, 34 runs: 2 to 5 s each on 4 vCPUs, summing to 83 s.", "Its runs, timed or not, include those on the perfect crystal, and any on an element, but not those behind its hull of competing phases."]}}